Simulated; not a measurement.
{"material": "amorphous Al₀.₈Er₀.₂O₁.₅ on 4H-SiC", "family": "amorphous insulators on GaN and silicon carbide", "design": {"channel": "4H-SiC", "host": "Al", "guest": "Er", "share": 0.2, "nitrogen": 0}, "what": "one cell of amorphous Al₀.₈Er₀.₂O₁.₅", "formula": "Al37Er9O69", "method": "Quenched from the melt with the learned potential PET-MAD, which also gave the vibrations, and relaxed with its cell in r²SCAN (our DFT code). The gap with vibrations is from one snapshot, so its difference from the gap at rest is noisy. A gap is at Γ. It passes over one filled level for every 20 anions, and up to as many empty ones that are spread over fewer than ten atoms. Our DFT code is version 0.2.0, and VASP is version 6.6.1, in our patched build r10. PET-MAD gives forces in two ways, as the gradient of its energy and by a quicker direct prediction, which needn't agree with it. This cell was quenched with the gradient, and the glasses in the method's own check against measurements with the direct forces. The optical permittivity is from r²SCAN in VASP.", "check_against_measurements": {"summary": "Barriers for holes were compared with 18 photoemission values from three groups, mostly of simple oxides on GaN. A change of insulator within one group's values was 0.63 eV off, against 1.03 eV for predicting no change, but among the metal oxides alone it was hardly better than predicting no change. Barriers for electrons failed the same check (1.6 eV off, no better than no change), and oxynitrides, the interface's own dipole and the other properties are unchecked.", "properties": {"barrier for holes": {"bar": "missed, with an error in a change of 0.63 eV, where 0.5 was allowed and predicting no change gives 1.03", "least_change_taken_as_resolved": "0.65 eV"}}, "failed": {"barrier for electrons": "an error in a change of 1.63 eV, against a bar of 0.50 and 1.60 for predicting no change"}}, "known_limit": "Against 12 measured cases on GaN and SiC, ten of this method's conduction edges were within about 0.8 eV, as often high as low. MgO's was about 3 eV too low, and that of an oxide of Al and Ti 1.5 eV too high. So a change in the barrier for electrons between insulators was no better than predicting none. Where our DFT code holds a lanthanide's 4f shell in the core, it uses pslibrary's PAW files with an added f projector. That projector was set by agreement with VASP, so a repeat in VASP isn't wholly independent.", "caveats": ["The learned potential treated Er as Y. DFT has Er with its 4f shell in the core, so the edges leave out any 4f levels.", "By our own rule, a cell is partly crystallised if its cations' strongest Bragg peak is over half a perfect crystal's. Glassy ones have 0.15 to 0.4 of it, and some lie between.", "The hybrid's gaps of these glasses can miss those of real films by about 2 eV either way. Silica's is 9.9 eV against a measured 8.9 (Afanas'ev and Stesmans, 2000), and MgO's barriers on GaN are 2.3 eV for holes and 0.1 for electrons, against a measured 1.2 and 2.8 (Supardan and colleagues, 2019)."], "quench_ps": 13.8, "partly_crystallised": false, "density_g_cm3": 4.466, "optical_permittivity_zz": 2.953, "gap_ev": {"r2scan": 4.274, "hse06": 5.316, "dielectric_dependent_pbe0": 6.929, "dielectric_dependent_pbe0_with_vibrations": 6.828}, "cations": {"Al": {"anions_around": 4.486, "median_bond_angstrom": 1.804}, "Er": {"anions_around": 7.222, "median_bond_angstrom": 2.298}}, "largest_force_left_ev_angstrom": 0.045, "structure_from_learned_potential": {"lattice_angstrom": [[11.1, 0.0, 0.0], [0.0, 11.1, 0.0], [0.0, 0.0, 11.1]], "sites_fractional": [["Er", 0.7092, 0.6044, 0.326], ["Al", 0.5001, 0.9914, 0.8334], ["Al", 0.7496, 0.3197, 0.6263], ["Al", 0.8269, 0.3677, 0.3645], ["Al", 0.3667, 0.5815, 0.5081], ["O", 0.1925, 0.4505, 0.0381], ["O", 0.0239, 0.1441, 0.8675], ["O", 0.2963, 0.9974, 0.3915], ["Al", 0.6278, 0.842, 0.4486], ["Er", 0.2108, 0.1898, 0.8146], ["O", 0.3426, 0.2736, 0.9813], ["O", 0.1739, 0.8913, 0.7937], ["Al", 0.1996, 0.7571, 0.1839], ["O", 0.1848, 0.6079, 0.2381], ["O", 0.828, 0.109, 0.9627], ["O", 0.0533, 0.9531, 0.0234], ["O", 0.8654, 0.8879, 0.4599], ["O", 0.1148, 0.3071, 0.1793], ["O", 0.6702, 0.4022, 0.3495], ["Al", 0.7768, 0.8452, 0.1831], ["O", 0.8489, 0.3004, 0.5057], ["Al", 0.6169, 0.1081, 0.4778], ["Al", 0.8454, 0.6084, 0.0949], ["Al", 0.6773, 0.0603, 0.9885], ["O", 0.8726, 0.0806, 0.6172], ["O", 0.489, 0.8811, 0.3908], ["Er", 0.8073, 0.4918, 0.8328], ["O", 0.2558, 0.5341, 0.6448], ["O", 0.3744, 0.5024, 0.8631], ["Al", 0.2001, 0.9205, 0.956], ["O", 0.3285, 0.7414, 0.5399], ["Al", 0.0267, 0.9564, 0.181], ["Al", 0.1035, 0.4695, 0.6806], ["O", 0.8848, 0.8887, 0.8582], ["O", 0.1975, 0.2161, 0.4021], ["O", 0.9867, 0.8316, 0.6541], ["O", 0.6548, 0.692, 0.4977], ["Al", 0.9747, 0.2163, 0.5981], ["O", 0.4244, 0.0834, 0.7313], ["Al", 0.4545, 0.3749, 0.9273], ["O", 0.5451, 0.3989, 0.0517], ["Al", 0.7963, 0.1335, 0.2284], ["O", 0.6895, 0.1888, 0.1265], ["Al", 0.0581, 0.2178, 0.2964], ["Al", 0.27, 0.3332, 0.1273], ["O", 0.3565, 0.4343, 0.2082], ["O", 0.8698, 0.7146, 0.2167], ["O", 0.7432, 0.104, 0.3774], ["O", 0.2492, 0.805, 0.0444], ["Al", 0.693, 0.3366, 0.0593], ["Al", 0.3913, 0.0833, 0.2973], ["O", 0.4629, 0.632, 0.1273], ["O", 0.6778, 0.8203, 0.3007], ["O", 0.6605, 0.9765, 0.8318], ["O", 0.6247, 0.5805, 0.9022], ["O", 0.5214, 0.0936, 0.9624], ["Al", 0.098, 0.9531, 0.6615], ["Er", 0.3303, 0.7252, 0.7505], ["O", 0.7371, 0.3178, 0.9105], ["O", 0.8755, 0.2894, 0.7277], ["O", 0.4308, 0.0025, 0.1662], ["O", 0.0871, 0.3463, 0.5787], ["O", 0.618, 0.2211, 0.5974], ["O", 0.5012, 0.3407, 0.7803], ["O", 0.3519, 0.2042, 0.1951], ["Er", 0.6797, 0.7734, 0.9092], ["O", 0.1644, 0.3868, 0.8049], ["O", 0.278, 0.0552, 0.9571], ["Al", 0.3401, 0.8439, 0.4177], ["Al", 0.2192, 0.5034, 0.8984], ["Al", 0.3869, 0.4458, 0.7081], ["O", 0.1154, 0.1121, 0.6498], ["O", 0.7101, 0.4702, 0.6535], ["O", 0.979, 0.5522, 0.7292], ["O", 0.8836, 0.5126, 0.346], ["O", 0.8966, 0.257, 0.2621], ["O", 0.4937, 0.1597, 0.3939], ["Al", 0.0098, 0.6189, 0.2881], ["Al", 0.3903, 0.1182, 0.0542], ["Al", 0.1507, 0.0558, 0.4182], ["Al", 0.4794, 0.219, 0.6829], ["O", 0.7392, 0.4839, 0.1148], ["O", 0.9502, 0.3711, 0.9641], ["O", 0.718, 0.7205, 0.7225], ["Er", 0.0048, 0.724, 0.8223], ["O", 0.863, 0.6534, 0.9442], ["O", 0.3371, 0.291, 0.6428], ["O", 0.8688, 0.987, 0.2015], ["O", 0.6825, 0.9204, 0.0711], ["O", 0.6442, 0.9668, 0.5467], ["O", 0.0328, 0.6723, 0.4348], ["O", 0.9842, 0.5438, 0.1397], ["Al", 0.6387, 0.6115, 0.6349], ["Al", 0.5904, 0.5623, 0.0559], ["Al", 0.0444, 0.4137, 0.0804], ["Al", 0.9478, 0.016, 0.9234], ["O", 0.3295, 0.7704, 0.2753], ["O", 0.1192, 0.921, 0.5031], ["O", 0.1018, 0.0685, 0.2567], ["O", 0.681, 0.6976, 0.1047], ["O", 0.3311, 0.426, 0.4594], ["O", 0.4777, 0.5669, 0.6373], ["O", 0.4558, 0.5839, 0.3693], ["Al", 0.8675, 0.0443, 0.4624], ["Al", 0.3518, 0.5894, 0.2407], ["O", 0.4612, 0.8375, 0.8423], ["O", 0.1814, 0.6481, 0.8545], ["Al", 0.8885, 0.2453, 0.8865], ["Er", 0.7893, 0.9118, 0.6808], ["Al", 0.0001, 0.8084, 0.4912], ["Al", 0.2331, 0.3173, 0.5173], ["Er", 0.4753, 0.3609, 0.3359], ["Er", 0.505, 0.8246, 0.1863], ["O", 0.9989, 0.1341, 0.4389], ["O", 0.0732, 0.8239, 0.2415]]}, "structure_after_r2scan": {"lattice_angstrom": [[10.853, -0.071, -0.196], [-0.071, 10.81, 0.006], [-0.196, 0.006, 11.436]], "sites_fractional": [["Er", 0.6828, 0.5997, 0.3199], ["Al", 0.4865, 0.9957, 0.8351], ["Al", 0.7449, 0.3126, 0.6249], ["Al", 0.8207, 0.3655, 0.3731], ["Al", 0.3667, 0.5998, 0.5023], ["O", 0.2036, 0.4536, 0.0407], ["O", 0.0327, 0.1411, 0.8758], ["O", 0.2934, 0.0033, 0.3892], ["Al", 0.6749, 0.8537, 0.4375], ["Er", 0.2153, 0.1826, 0.8218], ["O", 0.3398, 0.2699, 0.9806], ["O", 0.1565, 0.8913, 0.7978], ["Al", 0.2243, 0.754, 0.202], ["O", 0.2251, 0.6007, 0.2353], ["O", 0.8319, 0.1062, 0.958], ["O", 0.0613, 0.9413, 0.0314], ["O", 0.8563, 0.8789, 0.4401], ["O", 0.1083, 0.3141, 0.1813], ["O", 0.661, 0.3999, 0.364], ["Al", 0.7544, 0.8404, 0.1747], ["O", 0.8424, 0.2875, 0.51], ["Al", 0.5958, 0.0872, 0.4596], ["Al", 0.8441, 0.6109, 0.0954], ["Al", 0.677, 0.0644, 0.9859], ["O", 0.9139, 0.0525, 0.6325], ["O", 0.5224, 0.9315, 0.4418], ["Er", 0.8027, 0.4914, 0.8329], ["O", 0.2544, 0.5523, 0.6574], ["O", 0.3832, 0.5041, 0.8621], ["Al", 0.2056, 0.9047, 0.9613], ["O", 0.342, 0.7588, 0.5371], ["Al", 0.0218, 0.9402, 0.1841], ["Al", 0.1046, 0.4731, 0.6873], ["O", 0.883, 0.8838, 0.8656], ["O", 0.1876, 0.2248, 0.4001], ["O", 0.9723, 0.8197, 0.6542], ["O", 0.6736, 0.6968, 0.4908], ["Al", 0.9831, 0.2152, 0.6003], ["O", 0.4089, 0.0845, 0.7269], ["Al", 0.4547, 0.3656, 0.919], ["O", 0.5471, 0.3906, 0.0403], ["Al", 0.7923, 0.1254, 0.2299], ["O", 0.6954, 0.1813, 0.1173], ["Al", 0.0529, 0.2197, 0.294], ["Al", 0.2697, 0.3263, 0.1313], ["O", 0.3806, 0.3935, 0.2309], ["O", 0.8526, 0.715, 0.2224], ["O", 0.7313, 0.0942, 0.3665], ["O", 0.2795, 0.8121, 0.0669], ["Al", 0.6969, 0.3315, 0.0557], ["Al", 0.3777, 0.0878, 0.2826], ["O", 0.4812, 0.6119, 0.1427], ["O", 0.6462, 0.8186, 0.2849], ["O", 0.6511, 0.976, 0.8273], ["O", 0.6287, 0.5746, 0.9015], ["O", 0.5204, 0.1034, 0.955], ["Al", 0.0668, 0.9714, 0.6622], ["Er", 0.3063, 0.747, 0.7387], ["O", 0.7396, 0.3169, 0.9106], ["O", 0.8726, 0.2766, 0.7279], ["O", 0.4537, 0.0145, 0.1671], ["O", 0.0809, 0.3576, 0.5792], ["O", 0.6052, 0.2172, 0.5826], ["O", 0.4897, 0.3318, 0.7747], ["O", 0.3022, 0.1716, 0.1711], ["Er", 0.681, 0.7706, 0.905], ["O", 0.1764, 0.3856, 0.8034], ["O", 0.2918, 0.0378, 0.945], ["Al", 0.3743, 0.8658, 0.4244], ["Al", 0.2283, 0.5066, 0.9021], ["Al", 0.3906, 0.457, 0.7065], ["O", 0.1287, 0.1287, 0.6559], ["O", 0.7111, 0.4667, 0.6536], ["O", 0.9767, 0.5492, 0.7367], ["O", 0.8707, 0.5164, 0.3486], ["O", 0.8891, 0.257, 0.2698], ["O", 0.4819, 0.1685, 0.377], ["Al", 0.9867, 0.6337, 0.2939], ["Al", 0.3903, 0.1158, 0.0498], ["Al", 0.1431, 0.0552, 0.4226], ["Al", 0.4705, 0.2171, 0.668], ["O", 0.7405, 0.4801, 0.1181], ["O", 0.9573, 0.3787, 0.9629], ["O", 0.7154, 0.7184, 0.7235], ["Er", 0.0015, 0.7231, 0.8222], ["O", 0.8674, 0.6496, 0.9467], ["O", 0.3559, 0.3131, 0.5992], ["O", 0.8604, 0.9765, 0.1901], ["O", 0.667, 0.9183, 0.0571], ["O", 0.7005, 0.9901, 0.5465], ["O", 0.0392, 0.6745, 0.434], ["O", 0.989, 0.5549, 0.1497], ["Al", 0.6462, 0.6131, 0.6217], ["Al", 0.5953, 0.5531, 0.0504], ["Al", 0.0493, 0.4265, 0.0832], ["Al", 0.9549, 0.0111, 0.9322], ["O", 0.3613, 0.7973, 0.2856], ["O", 0.1088, 0.9264, 0.516], ["O", 0.0847, 0.0604, 0.2664], ["O", 0.6828, 0.7005, 0.0869], ["O", 0.2912, 0.4662, 0.4456], ["O", 0.4836, 0.5635, 0.6215], ["O", 0.4728, 0.5796, 0.3777], ["Al", 0.8506, 0.0417, 0.4768], ["Al", 0.3754, 0.5556, 0.2461], ["O", 0.4464, 0.8358, 0.8468], ["O", 0.185, 0.658, 0.8659], ["Al", 0.8939, 0.2454, 0.8867], ["Er", 0.7834, 0.9109, 0.6992], ["Al", 0.9927, 0.8044, 0.4986], ["Al", 0.2189, 0.3387, 0.5051], ["Er", 0.4718, 0.3643, 0.3984], ["Er", 0.4849, 0.8237, 0.1404], ["O", 0.9905, 0.1309, 0.4473], ["O", 0.0769, 0.8005, 0.2338]]}, "run_times": ["r²SCAN and HSE06 on the channel's crystal in our DFT code (8 atoms): 8 s on 16 vCPUs (Intel Xeon).", "melt and quench of the insulator on the channel with PET-MAD, 10 runs (290 atoms): 1,156 to 3,574 s each on 16 vCPUs (AMD EPYC, Intel Xeon).", "r²SCAN relaxation of the stack in our DFT code, 10 runs (386 atoms): 184 to 381 s each on 16 vCPUs (AMD EPYC, Intel Xeon).", "melt, quench and vibrations of the glass with PET-MAD, on its energy's gradient, 6 runs (115 atoms): 2,101 to 4,535 s each on 4 vCPUs (AMD EPYC, Intel Xeon).", "r²SCAN relaxation of the glass in our DFT code, 6 runs (115 atoms): 203 to 601 s each on 16 vCPUs (AMD EPYC, Intel Xeon).", "levels of the glass in our DFT code, once with HSE06 and twice with dielectric-dependent PBE0, 6 runs (115 atoms): 159 to 315 s each on 16 vCPUs (AMD EPYC, Intel Xeon)."]}